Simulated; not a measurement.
{"property": "adsorption energy", "adsorbate": "NiCp2", "adsorbate_name": "bis(cyclopentadienyl)nickel", "adsorbate_formula": "C10H10Ni", "surface": "bare Cu(111)", "series": ["Adsorption of compounds of Ni on bare Cu(111), changing the ligands", "Adsorption of the compounds MCp2 on bare Cu(111), changing the central atom M", "Adsorption of NiCp2 on the close-packed faces of bare metals, changing the metal", "Adsorption of NiCp2 on the metals, nitrides and oxides that meet in selective deposition, changing the surface"], "definition": "The energy of the slab with one adsorbate, less those of the relaxed clean slab and the free adsorbate, so that a negative one means binding. It has no zero-point, thermal or spin–orbit term.", "method": "Plane-wave PAW DFT, with a dipole correction and Gaussian smearing of 0.2 eV, extrapolated to none. r²SCAN+rVV10 relaxed the slabs at a cutoff of 570 eV with a shifted 2×2 mesh, and their energies are single points with a shifted 4×4 mesh. rev-vdW-DF2 and vdW-DF2 each relaxed the lowest structure and its references again, with no search of its own (so a looser form may be lower in it) and with the slab scaled to its own lattice, at 510 eV (570 for vdW-DF2). The free adsorbate is in a box, at Γ with 0.01 eV of smearing, relaxed from a conformer that the learned potential OrbMol chose. The DFT code's cutoffs are the middle of a smooth edge, and its single points have its search for lower electronic states. Its runs with the adsorbate are spin-polarised, with a free moment.", "slab": "The slab was cut from the bulk crystal, with 4 atomic layers. The lowest 2 are held at the bulk's places. Its cell has 64 Cu, and one adsorbate on one side, which is 1.14 per nm².", "search": "The learned potential PET-MAD with D3 and another learned potential proposed poses from 240 starts and 48 further moves. DFT took a few steps in 14 trials, and went on to relax 2. The search was for the whole molecule, and didn't look for its reactions, whose products may lie much lower. A further search with PET-MAD, from 80 more starts, let the molecule's ligands slip on its metal, and DFT's trials include its best whole poses. Starts were put in contact, so a barrier may lie between the gas and a structure here.", "known_errors": "Against 16 measured energies of NH₃ and small organic molecules on Cu, Ag, Au and Pt, r²SCAN+rVV10 failed our check. It missed them by 0.22 eV on average (31% of their mean), always binding too strongly, and changes between like cases by 0.22 eV (42%). The other methods' errors in the energies were 11% in rev-vdW-DF2, 34% in vdW-DF2 and 55% in RPBE (4 cases). None of those adsorbates had Ni. Against the RPA on its own structures, on Cu, Ru, Mo and TiN, r²SCAN+rVV10 bound molecules more strongly by 0.42 eV on average (44%, in 38 cases), and atoms and radicals by 0.45 eV (12%, in 17). rev-vdW-DF2 did so by 21% and 13%. In 70 random cases, two searches that were at least as thorough as this one differed by over 0.05 eV in five (by up to 1.2 eV, or about 50%), and in a sixth only one of them found a minimum with the molecule whole. So a lower structure is missed in a few per cent or more. In 25 cases, 1.3 to 2 times the area moved the energy by 0.02 eV on average (1%), and 0.19 at most. On ten metallic faces two more held layers moved CO's and O's energies by 0.06 eV on average (2%), and by 0.13 at most.", "adsorption_energy_eV": {"r²SCAN+rVV10": -0.98, "rev-vdW-DF2": -0.82, "vdW-DF2": -0.57}, "agreement": "The 3 functionals agree on the sign. They span 0.41 eV, or 42% of r²SCAN+rVV10's value.", "log10_of_the_desorption_rate_per_s": {"about": "Only an estimate, which takes the binding energy for the barrier. Its prefactor of 1e16 per second is assumed, and could be off by two or three powers of ten. Each 0.1 eV of error in the energy is about another, and r²SCAN+rVV10 mostly binds too strongly, so the true rate is probably higher, and may lie outside the range. A reaction may come first.", "150 °C": {"r²SCAN+rVV10": 4, "range_over_the_functionals": [4, 9]}, "300 °C": {"r²SCAN+rVV10": 7, "range_over_the_functionals": [7, 11]}}, "in_r²SCAN+rVV10": {"geometry": {"about": "A bond here is a distance within 0.4 Å of the sum of two covalent radii, or 0.3 Å with H, and a partial one within about 0.7 Å.", "binding": "Its C is near enough to the surface's Cu for a long or partial bond.", "bonds_to_the_surface": {"adsorbate C (which had bonds to 2 C, 1 H and 1 Ni) to surface Cu": {"ang": [2.6], "bond_index_ICOBI": [0.05]}}, "height_of_its_lowest_C_over_the_outermost_Cu_ang": 2.62, "its_most_changed_bonds_free_and_adsorbed_ang": {"Ni–C": [[2.168, 2.149], [2.168, 2.151], [2.168, 2.151], [2.168, 2.154]]}, "largest_move_in_the_slab_but_for_H_ang": {"Cu": 0.04}, "shortest_distance_to_its_periodic_images_ang": 5.72}, "parts_of_the_energy_eV": {"straining_the_slab": 0.02, "straining_the_adsorbate": 0.02, "between_its_periodic_images_without_the_slab": -0.01, "joining_the_two_in_those_shapes": -1.01}, "rVV10's_term_within_the_whole_eV": -0.56, "bader_charges_e": {"net_on_the_adsorbate's_atoms": 0.08, "at_its_closest_bonds_before_and_after": {"adsorbate C (which had bonds to 2 C, 1 H and 1 Ni)": [-0.12, -0.15], "surface Cu": [-0.03, 0.04]}}, "dipole_of_the_free_adsorbate_debye": 0.0, "work_function_clean_and_covered_eV": [4.93, 3.62], "d_band_centre_of_the_clean_site_from_the_fermi_level_eV": {"Cu": -2.6}, "moments_muB": {"free_adsorbate": 2.0, "clean_slab": 0.0, "slab_with_the_adsorbate": 1.77, "of_which_on_the_adsorbate_by_hirshfeld": 1.69}, "other_relaxed_structures": [{"binding": "Its Ni is bonded to 3 Cu of the surface; 1 of its C is bonded to 1 Cu of the surface. Within the adsorbate 3 Ni–C bonds opened.", "closest_bonds": ["adsorbate Ni (which had bonds to 10 C) to surface Cu, 2.68 Å", "adsorbate Ni (which had bonds to 10 C) to surface Cu, 2.75 Å"], "energy_from_the_same_zero_eV": -0.38}], "structure": {"about": "In Å, from the slab's nearest atom, with z along the outward normal.", "cell_ang": [[10.07, 0.0, 0.0], [-5.035, 8.721, 0.0], [0.0, 0.0, 27.0]], "adsorbate": ["Ni -1.24 0.74 4.41", "C -1.75 1.82 6.20", "C -2.43 0.56 6.20", "C -1.44 -0.46 6.18", "C -0.16 0.15 6.17", "C -0.36 1.56 6.18", "H -2.22 2.79 6.19", "H -3.50 0.42 6.19", "H -1.64 -1.52 6.16", "H 0.79 -0.36 6.14", "H 0.42 2.31 6.16", "C -0.24 0.08 2.59", "C -0.31 1.51 2.61", "C -1.69 1.88 2.62", "C -2.47 0.68 2.63", "C -1.57 -0.43 2.61", "H 0.67 -0.51 2.64", "H 0.53 2.19 2.64", "H -2.08 2.89 2.68", "H -3.55 0.62 2.68", "H -1.85 -1.47 2.65"], "nearest_atoms_of_the_slab": ["Cu 0.00 0.00 0.00", "Cu -1.29 2.22 -0.01", "Cu -2.56 0.00 -0.01", "Cu 1.25 2.20 -0.05", "Cu -1.28 -2.18 -0.05", "Cu -2.55 4.39 -0.04", "Cu -3.81 2.20 -0.05", "Cu -5.07 0.01 -0.04", "Cu 1.24 -2.18 -0.04", "Cu 2.51 0.01 -0.04", "Cu -3.81 -2.17 -0.04", "Cu -0.02 4.39 -0.04"]}}, "as_the_other_functionals_relaxed_it": {"rev-vdW-DF2": {"lattice_longer_by_percent": 1.3, "distance_from_its_C_to_Cu_ang": 2.68}, "vdW-DF2": {"lattice_longer_by_percent": 5.4, "binding": "No atom of it is within bonding distance of the surface, and it has no ordinary hydrogen bond.", "distance_from_its_C_to_Cu_ang": 3.26}}, "orbital_levels_from_the_vacuum_eV": {"about": "An empty level within 1.2 eV of the vacuum is left out.", "r²SCAN+rVV10": {"free_adsorbate": {"highest_filled": -4.05, "lowest_empty": -2.15}}}, "runs_below": "They are those on the slab with its adsorbate, and any that ran out of memory. The references' had like inputs, and are left out with their warnings. The first steps were stopped after six on purpose, which the DFT code can call a failure.", "run_times": ["relaxations with a learned potential, and not DFT (85 atoms): 32 s on one shared H100.", "search for poses with the learned potential PET-MAD-S 1.6.0 and D3, 2 runs (85 atoms): 1,233 to 1,258 s each on 16 vCPUs (AMD EPYC).", "r²SCAN+rVV10 first steps from several poses in the DFT code, 4 runs (85 atoms): 1,057 to 2,256 s each on 8 vCPUs (AMD EPYC, Intel Xeon).", "r²SCAN+rVV10 relaxation, 3 runs (85 atoms): 241 to 1,439 s each on 8 vCPUs (AMD EPYC, Intel Xeon).", "r²SCAN+rVV10 single point, 2 runs (85 atoms): 337 to 590 s each on 32 vCPUs (AMD EPYC).", "rev-vdW-DF2 relaxation (85 atoms): 435 s on 8 vCPUs (AMD EPYC).", "rev-vdW-DF2 single point (85 atoms): 209 s on 32 vCPUs (AMD EPYC).", "vdW-DF2 relaxation (85 atoms): 907 s on 8 vCPUs (AMD EPYC).", "vdW-DF2 single point (85 atoms): 272 s on 32 vCPUs (AMD EPYC)."]}